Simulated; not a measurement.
{"formula": "MgAlO(PO4)", "space_group": "P2_1/c", "property": "infrared spectrum", "method": {"name": "r²SCAN, from the harmonic vibrations at Γ and the Born charges", "program": "dft", "known_error": "In our tests of r²SCAN on 200 measured infrared and Raman lines of 41 crystals, half of the frequencies were within 1.6% and nine in ten within 7%, soft ones worst, but no intensity was compared with a measurement."}, "notes": ["By symmetry, the optical modes are 24Ag + 24Bg, seen in Raman spectra alone; and 23Au + 22Bu, seen in infrared spectra alone.", "Only a few kinds of bond are examined in naming a mode's motion, so it may also stretch others.", "The lines are at their harmonic, transverse frequencies. Stability away from Γ wasn't calculated. Intensities are areas, averaged over directions and for a mole of the formula as it's written. A relative one has the largest as 100, and is null where symmetry forbids the line. Brackets give the direction of the field that is absorbed. Only the main shares of the kinetic energy are given.", "The remaining notes are on the crystal's structure and ground state.", "The gap in r²SCAN is typically 20 to 30% too narrow, by our tests."], "values": {"infrared_active_lines": 45, "strongest_line_cm-1": 1107, "its_intensity_km_per_mol": 797, "total_intensity_km_per_mol": 5227, "highest_polar_longitudinal_frequency_cm-1": 1221, "lines": [{"frequency_cm-1": 85, "symmetry": "Ag", "relative_intensity": null, "raman_active": true, "kinetic_energy": "O 57%, Al 28%"}, {"frequency_cm-1": 102, "symmetry": "Bu (⊥ b)", "relative_intensity": 1, "raman_active": false, "kinetic_energy": "O 64%, Al 19%"}, {"frequency_cm-1": 124, "symmetry": "Ag", "relative_intensity": null, "raman_active": true, "kinetic_energy": "O 72%, Mg 15%", "motion": "turns PO₄ groups"}, {"frequency_cm-1": 129, "symmetry": "Bg", "relative_intensity": null, "raman_active": true, "kinetic_energy": "O 85%"}, {"frequency_cm-1": 131, "symmetry": "Ag", "relative_intensity": null, "raman_active": true, "kinetic_energy": "O 58%, Al 17%"}, {"frequency_cm-1": 145, "symmetry": "Bg", "relative_intensity": null, "raman_active": true, "kinetic_energy": "O 78%"}, {"frequency_cm-1": 149, "symmetry": "Au (∥ b)", "relative_intensity": 0, "raman_active": false, "kinetic_energy": "O 62%, P 22%", "motion": "shifts PO₄ groups"}, {"frequency_cm-1": 155, "symmetry": "Au (∥ b)", "relative_intensity": 0, "raman_active": false, "kinetic_energy": "O 53%, P 28%", "motion": "shifts PO₄ groups"}, {"frequency_cm-1": 162, "symmetry": "Ag", "relative_intensity": null, "raman_active": true, "kinetic_energy": "O 62%, P 19%", "motion": "shifts PO₄ groups"}, {"frequency_cm-1": 171, "symmetry": "Au (∥ b)", "relative_intensity": 0, "raman_active": false, "kinetic_energy": "O 81%", "motion": "turns PO₄ groups"}, {"frequency_cm-1": 178, "symmetry": "Bu (⊥ b)", "relative_intensity": 0, "raman_active": false, "kinetic_energy": "O 92%", "motion": "turns PO₄ groups"}, {"frequency_cm-1": 179, "symmetry": "Ag", "relative_intensity": null, "raman_active": true, "kinetic_energy": "O 88%", "motion": "turns PO₄ groups"}, {"frequency_cm-1": 180, "symmetry": "Bg", "relative_intensity": null, "raman_active": true, "kinetic_energy": "O 46%, P 22%, Mg 21%"}, {"frequency_cm-1": 191, "symmetry": "Bu (⊥ b)", "relative_intensity": 3, "raman_active": false, "kinetic_energy": "O 67%, P 19%"}, {"frequency_cm-1": 195, "symmetry": "Bg", "relative_intensity": null, "raman_active": true, "kinetic_energy": "O 72%"}, {"frequency_cm-1": 217, "symmetry": "Au (∥ b)", "relative_intensity": 3, "raman_active": false, "kinetic_energy": "O 50%, Mg 31%, Al 17%"}, {"frequency_cm-1": 227, "symmetry": "Ag", "relative_intensity": null, "raman_active": true, "kinetic_energy": "O 42%, P 29%, Mg 23%", "motion": "shifts PO₄ groups"}, {"frequency_cm-1": 228, "symmetry": "Bg", "relative_intensity": null, "raman_active": true, "kinetic_energy": "O 44%, Mg 44%"}, {"frequency_cm-1": 240, "symmetry": "Au (∥ b)", "relative_intensity": 0, "raman_active": false, "kinetic_energy": "O 73%, Mg 24%"}, {"frequency_cm-1": 248, "symmetry": "Bu (⊥ b)", "relative_intensity": 4, "raman_active": false, "kinetic_energy": "O 52%, Mg 27%"}, {"frequency_cm-1": 251, "symmetry": "Ag", "relative_intensity": null, "raman_active": true, "kinetic_energy": "O 73%"}, {"frequency_cm-1": 252, "symmetry": "Bg", "relative_intensity": null, "raman_active": true, "kinetic_energy": "O 68%, Mg 16%"}, {"frequency_cm-1": 258, "symmetry": "Bu (⊥ b)", "relative_intensity": 0, "raman_active": false, "kinetic_energy": "O 52%, Mg 33%"}, {"frequency_cm-1": 260, "symmetry": "Bg", "relative_intensity": null, "raman_active": true, "kinetic_energy": "O 58%, P 23%, Al 16%", "motion": "shifts PO₄ groups"}, {"frequency_cm-1": 283, "symmetry": "Au (∥ b)", "relative_intensity": 4, "raman_active": false, "kinetic_energy": "O 44%, Mg 32%, Al 20%"}, {"frequency_cm-1": 285, "symmetry": "Ag", "relative_intensity": null, "raman_active": true, "kinetic_energy": "O 45%, Mg 34%, Al 16%"}, {"frequency_cm-1": 290, "symmetry": "Bu (⊥ b)", "relative_intensity": 10, "raman_active": false, "kinetic_energy": "O 79%, Al 15%"}, {"frequency_cm-1": 299, "symmetry": "Bg", "relative_intensity": null, "raman_active": true, "kinetic_energy": "Mg 72%, O 25%"}, {"frequency_cm-1": 321, "symmetry": "Au (∥ b)", "relative_intensity": 18, "raman_active": false, "kinetic_energy": "O 67%, Mg 29%"}, {"frequency_cm-1": 324, "symmetry": "Ag", "relative_intensity": null, "raman_active": true, "kinetic_energy": "O 55%, Mg 24%, Al 17%"}, {"frequency_cm-1": 327, "symmetry": "Bu (⊥ b)", "relative_intensity": 21, "raman_active": false, "kinetic_energy": "Mg 43%, O 36%"}, {"frequency_cm-1": 333, "symmetry": "Au (∥ b)", "relative_intensity": 2, "raman_active": false, "kinetic_energy": "O 72%, Mg 21%"}, {"frequency_cm-1": 335, "symmetry": "Ag", "relative_intensity": null, "raman_active": true, "kinetic_energy": "Mg 50%, O 33%"}, {"frequency_cm-1": 345, "symmetry": "Bu (⊥ b)", "relative_intensity": 10, "raman_active": false, "kinetic_energy": "O 49%, Mg 43%"}, {"frequency_cm-1": 348, "symmetry": "Bg", "relative_intensity": null, "raman_active": true, "kinetic_energy": "Mg 52%, O 38%"}, {"frequency_cm-1": 354, "symmetry": "Au (∥ b)", "relative_intensity": 0, "raman_active": false, "kinetic_energy": "Mg 57%, O 28%"}, {"frequency_cm-1": 368, "symmetry": "Bg", "relative_intensity": null, "raman_active": true, "kinetic_energy": "O 58%, Mg 26%"}, {"frequency_cm-1": 368, "symmetry": "Ag", "relative_intensity": null, "raman_active": true, "kinetic_energy": "Mg 46%, O 44%"}, {"frequency_cm-1": 377, "symmetry": "Bu (⊥ b)", "relative_intensity": 19, "raman_active": false, "kinetic_energy": "O 49%, Mg 47%"}, {"frequency_cm-1": 392, "symmetry": "Au (∥ b)", "relative_intensity": 2, "raman_active": false, "kinetic_energy": "O 66%, Al 19%"}, {"frequency_cm-1": 398, "symmetry": "Bg", "relative_intensity": null, "raman_active": true, "kinetic_energy": "O 66%, Al 21%"}, {"frequency_cm-1": 400, "symmetry": "Bu (⊥ b)", "relative_intensity": 6, "raman_active": false, "kinetic_energy": "O 70%, Al 20%"}, {"frequency_cm-1": 401, "symmetry": "Ag", "relative_intensity": null, "raman_active": true, "kinetic_energy": "O 64%, Mg 17%, Al 16%"}, {"frequency_cm-1": 437, "symmetry": "Ag", "relative_intensity": null, "raman_active": true, "kinetic_energy": "O 76%", "motion": "bends PO₄ groups"}, {"frequency_cm-1": 437, "symmetry": "Bg", "relative_intensity": null, "raman_active": true, "kinetic_energy": "O 58%, Al 19%, Mg 16%"}, {"frequency_cm-1": 444, "symmetry": "Au (∥ b)", "relative_intensity": 2, "raman_active": false, "kinetic_energy": "O 70%, Al 16%"}, {"frequency_cm-1": 454, "symmetry": "Bu (⊥ b)", "relative_intensity": 3, "raman_active": false, "kinetic_energy": "O 82%", "motion": "bends PO₄ groups"}, {"frequency_cm-1": 466, "symmetry": "Bg", "relative_intensity": null, "raman_active": true, "kinetic_energy": "O 78%"}, {"frequency_cm-1": 481, "symmetry": "Au (∥ b)", "relative_intensity": 17, "raman_active": false, "kinetic_energy": "O 55%, Al 37%"}, {"frequency_cm-1": 492, "symmetry": "Au (∥ b)", "relative_intensity": 4, "raman_active": false, "kinetic_energy": "O 78%", "motion": "bends PO₄ groups"}, {"frequency_cm-1": 496, "symmetry": "Bu (⊥ b)", "relative_intensity": 13, "raman_active": false, "kinetic_energy": "O 66%", "motion": "bends PO₄ groups"}, {"frequency_cm-1": 501, "symmetry": "Bu (⊥ b)", "relative_intensity": 15, "raman_active": false, "kinetic_energy": "O 56%, P 17%, Al 17%"}, {"frequency_cm-1": 505, "symmetry": "Bg", "relative_intensity": null, "raman_active": true, "kinetic_energy": "O 79%, Al 16%", "motion": "bends PO₄ groups"}, {"frequency_cm-1": 507, "symmetry": "Ag", "relative_intensity": null, "raman_active": true, "kinetic_energy": "O 55%, Al 22%"}, {"frequency_cm-1": 512, "symmetry": "Au (∥ b)", "relative_intensity": 3, "raman_active": false, "kinetic_energy": "O 77%", "motion": "bends PO₄ groups"}, {"frequency_cm-1": 520, "symmetry": "Ag", "relative_intensity": null, "raman_active": true, "kinetic_energy": "O 81%", "motion": "bends PO₄ groups"}, {"frequency_cm-1": 539, "symmetry": "Bg", "relative_intensity": null, "raman_active": true, "kinetic_energy": "O 64%, Al 20%"}, {"frequency_cm-1": 561, "symmetry": "Ag", "relative_intensity": null, "raman_active": true, "kinetic_energy": "O 71%, P 25%", "motion": "bends PO₄ groups"}, {"frequency_cm-1": 566, "symmetry": "Bu (⊥ b)", "relative_intensity": 14, "raman_active": false, "kinetic_energy": "O 63%, P 21%"}, {"frequency_cm-1": 573, "symmetry": "Bg", "relative_intensity": null, "raman_active": true, "kinetic_energy": "O 68%, P 22%", "motion": "bends PO₄ groups"}, {"frequency_cm-1": 587, "symmetry": "Au (∥ b)", "relative_intensity": 10, "raman_active": false, "kinetic_energy": "O 63%, P 20%", "motion": "bends PO₄ groups"}, {"frequency_cm-1": 589, "symmetry": "Ag", "relative_intensity": null, "raman_active": true, "kinetic_energy": "O 73%, P 16%", "motion": "bends PO₄ groups"}, {"frequency_cm-1": 619, "symmetry": "Bg", "relative_intensity": null, "raman_active": true, "kinetic_energy": "O 59%, P 27%", "motion": "bends PO₄ groups"}, {"frequency_cm-1": 629, "symmetry": "Au (∥ b)", "relative_intensity": 25, "raman_active": false, "kinetic_energy": "O 48%, Al 30%, P 21%"}, {"frequency_cm-1": 636, "symmetry": "Bu (⊥ b)", "relative_intensity": 18, "raman_active": false, "kinetic_energy": "O 77%", "motion": "bends PO₄ groups"}, {"frequency_cm-1": 665, "symmetry": "Bu (⊥ b)", "relative_intensity": 15, "raman_active": false, "kinetic_energy": "O 56%, Al 31%"}, {"frequency_cm-1": 684, "symmetry": "Au (∥ b)", "relative_intensity": 0, "raman_active": false, "kinetic_energy": "O 46%, Al 46%", "motion": "stretches Al–O"}, {"frequency_cm-1": 684, "symmetry": "Bg", "relative_intensity": null, "raman_active": true, "kinetic_energy": "Al 54%, O 42%", "motion": "stretches Al–O"}, {"frequency_cm-1": 690, "symmetry": "Ag", "relative_intensity": null, "raman_active": true, "kinetic_energy": "O 49%, Al 41%", "motion": "stretches Al–O"}, {"frequency_cm-1": 696, "symmetry": "Au (∥ b)", "relative_intensity": 5, "raman_active": false, "kinetic_energy": "O 58%, Al 23%, P 18%", "motion": "bends PO₄ groups"}, {"frequency_cm-1": 737, "symmetry": "Bu (⊥ b)", "relative_intensity": 24, "raman_active": false, "kinetic_energy": "O 43%, Al 37%, P 19%", "motion": "stretches Al–O"}, {"frequency_cm-1": 751, "symmetry": "Ag", "relative_intensity": null, "raman_active": true, "kinetic_energy": "O 48%, Al 30%, P 22%", "motion": "bends PO₄ groups"}, {"frequency_cm-1": 755, "symmetry": "Bg", "relative_intensity": null, "raman_active": true, "kinetic_energy": "O 50%, Al 28%, P 21%", "motion": "bends PO₄ groups"}, {"frequency_cm-1": 867, "symmetry": "Ag", "relative_intensity": null, "raman_active": true, "kinetic_energy": "O 72%, Al 28%", "motion": "stretches Al–O"}, {"frequency_cm-1": 867, "symmetry": "Bu (⊥ b)", "relative_intensity": 51, "raman_active": false, "kinetic_energy": "O 72%, Al 28%", "motion": "stretches Al–O"}, {"frequency_cm-1": 891, "symmetry": "Au (∥ b)", "relative_intensity": 35, "raman_active": false, "kinetic_energy": "O 81%, Al 19%", "motion": "stretches Al–O"}, {"frequency_cm-1": 909, "symmetry": "Bg", "relative_intensity": null, "raman_active": true, "kinetic_energy": "O 83%, Al 17%", "motion": "stretches Al–O"}, {"frequency_cm-1": 1006, "symmetry": "Au (∥ b)", "relative_intensity": 3, "raman_active": false, "kinetic_energy": "O 78%, P 19%", "motion": "stretches P–O"}, {"frequency_cm-1": 1018, "symmetry": "Bu (⊥ b)", "relative_intensity": 26, "raman_active": false, "kinetic_energy": "O 77%, P 19%", "motion": "stretches P–O"}, {"frequency_cm-1": 1023, "symmetry": "Bg", "relative_intensity": null, "raman_active": true, "kinetic_energy": "O 88%", "motion": "stretches P–O"}, {"frequency_cm-1": 1025, "symmetry": "Ag", "relative_intensity": null, "raman_active": true, "kinetic_energy": "O 86%", "motion": "stretches P–O"}, {"frequency_cm-1": 1041, "symmetry": "Bu (⊥ b)", "relative_intensity": 67, "raman_active": false, "kinetic_energy": "O 65%, P 33%", "motion": "stretches P–O antisymmetrically"}, {"frequency_cm-1": 1052, "symmetry": "Au (∥ b)", "relative_intensity": 21, "raman_active": false, "kinetic_energy": "O 59%, P 41%", "motion": "stretches P–O antisymmetrically"}, {"frequency_cm-1": 1066, "symmetry": "Ag", "relative_intensity": null, "raman_active": true, "kinetic_energy": "O 67%, P 33%", "motion": "stretches P–O antisymmetrically"}, {"frequency_cm-1": 1069, "symmetry": "Au (∥ b)", "relative_intensity": 23, "raman_active": false, "kinetic_energy": "O 74%, P 24%", "motion": "stretches P–O antisymmetrically"}, {"frequency_cm-1": 1074, "symmetry": "Bg", "relative_intensity": null, "raman_active": true, "kinetic_energy": "O 62%, P 37%", "motion": "stretches P–O antisymmetrically"}, {"frequency_cm-1": 1079, "symmetry": "Ag", "relative_intensity": null, "raman_active": true, "kinetic_energy": "O 62%, P 37%", "motion": "stretches P–O antisymmetrically"}, {"frequency_cm-1": 1079, "symmetry": "Bg", "relative_intensity": null, "raman_active": true, "kinetic_energy": "O 65%, P 35%", "motion": "stretches P–O antisymmetrically"}, {"frequency_cm-1": 1107, "symmetry": "Bu (⊥ b)", "relative_intensity": 100, "raman_active": false, "kinetic_energy": "O 69%, P 30%", "motion": "stretches P–O antisymmetrically"}, {"frequency_cm-1": 1119, "symmetry": "Au (∥ b)", "relative_intensity": 45, "raman_active": false, "kinetic_energy": "O 68%, P 31%", "motion": "stretches P–O antisymmetrically"}, {"frequency_cm-1": 1120, "symmetry": "Bg", "relative_intensity": null, "raman_active": true, "kinetic_energy": "O 68%, P 31%", "motion": "stretches P–O antisymmetrically"}, {"frequency_cm-1": 1147, "symmetry": "Ag", "relative_intensity": null, "raman_active": true, "kinetic_energy": "O 66%, P 33%", "motion": "stretches P–O antisymmetrically"}, {"frequency_cm-1": 1181, "symmetry": "Bu (⊥ b)", "relative_intensity": 11, "raman_active": false, "kinetic_energy": "O 64%, P 35%", "motion": "stretches P–O antisymmetrically"}]}, "structure": {"cell": {"a": 7.111, "b": 10.342, "c": 5.454, "beta": 98.51}, "sites": [["Mg", "4e", 0.0154, 0.1421, 0.1162], ["Al", "4e", 0.36, 0.1747, 0.5573], ["P", "4e", 0.2188, 0.5983, 0.9327], ["O", "4e", 0.0857, 0.6846, 0.0599], ["O", "4e", 0.1107, 0.5457, 0.688], ["O", "4e", 0.2688, 0.2191, 0.2554], ["O", "4e", 0.2853, 0.015, 0.6069], ["O", "4e", 0.3914, 0.6768, 0.8819]], "relaxed_in": "r²SCAN", "starting_structure": "a calculated one from the Materials Project"}, "ground_state": {"method": "r²SCAN", "program": "dft", "energy_above_hull_meV_per_atom": 0, "magnetic_order": "none"}, "notes_on_the_results": {"notes": ["The Born charges, as means over directions and each element's atoms, are 2.10 for Mg, 2.70 for Al, 3.40 for P and −1.64 for O. A line's dipole needn't follow from the mean Born charges, since their principal values run from −2.76 to −0.96 for O."]}, "run_times": {"this_property": ["r²SCAN DFPT Γ-point phonons, permittivity and Born charges with their ground state (32 atoms, 36 k-points, further k-points of its own for the field's response): 1.7 min on 16 vCPUs (AMD EPYC)."]}}